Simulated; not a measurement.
{"formula": "Y12Ni5Sn", "space_group": "Immm", "property": "optical response and colour of a metal", "method": {"name": "r²SCAN", "program": "dft", "known_error": "In our tests on 21 metals, its reflectance near 633 nm missed the measured one by 4 percentage points in the median, but by 19 to 28 in copper, TiN and AuAl₂, and in an earlier test by 38 in VN."}, "notes": ["The spectrum is that of independent particles, without local fields or spin–orbit coupling. The free electrons' damping isn't calculated, but taken as 0.1 eV. The transitions between bands are smeared by 0.1 eV, and their lifetimes, which would smooth peaks and dips, are left out.", "A reflectance is a flat surface's at normal incidence, and the colour is that of its mirror reflection in daylight. They and ε are means over polarisations. The film is free-standing and has that mean ε, and the sunlight is AM1.5G. The sphere is far smaller than the wavelength, and a value for a range is a mean over photon energy.", "The lowest plasmon is taken as the first energy at which ε₁ rises through zero with an ε₂ under 2, or under 5 if that zero is sharp. The strongest peak of energy loss can lie far higher. Over 8 eV ε₁ often grazes zero, so the plasmon can be many eV wide, and another zero could have counted. Its energy hasn't been tested against measurement."], "structure": {"cell": {"a": 9.389, "b": 9.658, "c": 9.89}, "sites": [["Y", "8l", 0, 0.1921, 0.2072], ["Y", "8m", 0.3059, 0, 0.3232], ["Y", "8n", 0.2979, 0.1815, 0], ["Ni", "2a", 0, 0, 0], ["Ni", "4g", 0, 0.3674, 0], ["Ni", "4j", 0.5, 0, 0.1239], ["Sn", "2c", 0.5, 0.5, 0]], "relaxed_in": "r²SCAN", "starting_structure": "a calculated one from the Alexandria database"}, "values": {"unscreened_plasma_energy_of_free_electrons_eV": 1.68, "least_unscreened_plasma_energy_over_polarisations_eV": 1.63, "polarisation_of_plasmon_and_onset": "none, as they are those of the mean ε", "lowest_plasmon_eV": 12.68, "interband_onset_eV": null, "reflectance_percent": {"450 nm": 50, "550 nm": 52, "633 nm": 51, "650 nm": 52}, "permittivity_at_633_nm": {"ε1": 0.15, "ε2": 17}, "interband_ε2": {"0.5 eV": 52, "0.75 eV": 38, "1 eV": 41, "1.25 eV": 27, "1.5 eV": 23, "2 eV": 17, "3 eV": 12, "5 eV": 5.5}, "colour_CIELAB": {"L*": 77, "a*": 0, "b*": 1, "C*": 1}, "sunlight_absorbed_by_an_opaque_piece_percent": 45, "daylight_through_a_10_nm_film_percent": 27, "width_of_hyperbolic_range_eV": 0.0, "absorption_of_a_small_sphere_in_water_um2_per_um3": {"400 to 700 nm": 17, "700 to 1350 nm": 5.5}, "mean_interband_ε2_from_800_to_2500_nm": 35}, "ground_state": {"method": "r²SCAN", "program": "dft", "energy_above_hull_meV_per_atom": 0, "magnetic_order": "none"}, "notes_on_the_results": {"notes": ["The free electrons' plasma energy is 1.68 eV (1.7 along a, 1.6 along b and 1.8 along c). The mean ε₁ first rises through zero at 0.37 eV, but with an ε₂ of 66 that is too damped to count as a plasmon. The lowest zero that is sharp, or has little loss, is the plasmon at 12.68 eV.", "The mean ε₂ of the transitions between bands is already over 1 at 0.3 eV, the lowest energy that is looked at, so no onset is given. A clear window, in which it stays under 1 just above the plasmon, is looked for only where the plasmon lies under 5 eV.", "At 633 nm, by axis, ε is 2.1 + 17i along a, 2.5 + 15i along b and −4.1 + 19i along c. Depending on the polarisation, it reflects 50% along a, 47% along b and 57% along c, a contrast of 11 points by the unrounded values.", "The absorption of a small sphere of it in water has no strong, clear peak between 0.5 and 5 eV, but rises to 97 μm² per μm³ by 5 eV. The sphere's plasmon needs ε₁ near −3.5 and a small ε₂.", "From 1.02 eV to 2.26 eV, ε₁ is negative for one polarisation and positive for another, and that is the widest of several such stretches. But to count as hyperbolic it has to be larger in size than ε₂ in both, and no such range is 0.05 eV wide. Within that stretch it comes nearest at 1.16 eV, where ε is 9.3 + 28i along a, −10 + 31i along b and −6.0 + 37i along c."]}, "run_times": {"this_property": ["r²SCAN single point with independent-particle optics (18 atoms, 192 k-points, 328 bands, k·p interpolation between the k-points): 98 s on 16 vCPUs (AMD EPYC)."]}}